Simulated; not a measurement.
{"series": "The residual resistivity of metals with Ti on sites of the host, about 12 for each 100 of all the crystal's sites", "what_changes": "the host", "about": "These values are gathered from the members' own records, and the series may have further members that aren't given here. A pair of members is compared in the methods that have both. The methods disagree on it if two put it in opposite orders, each by more than any stated margin, and it's otherwise too close to tell if one is within that margin. Signs are counted likewise. A percentage is null where the mean size is within the margin. Agreement between methods doesn't show that they're right.", "quantities": [{"quantity": "the residual resistivity, in µΩ·cm", "methods_and_checks": ["The Kubo–Greenwood formula on plane-wave DFT in VASP, with our own extrapolation from an added scattering rate η to none, in three random supercells of about 200 sites, with their atoms at rest after relaxations by a learned potential and then PBEsol. The cells' scatter leaves a value unsure by several per cent or more, in all the methods alike, so close members' order is unsure. We didn't calculate whether a crystal would hold so much disorder. We compared about 680 of our results with about 3 defects for each 100 sites, in PBEsol, with the dilute limit by another method and program, which they needn't match exactly. In hosts with ample carriers, about 530 defects with no spin gave a median of 0.99 times that limit, with four fifths between 0.78 and 1.22 times, and all between 0.3 and 2.5. Another 70 weak scatterers, whose limit is under 5 µΩ·cm, gave 0.8 to 2.3 times, and 34 that were run with spin 0.2 to 1.9. In semimetals and other hosts with few carriers, 46 gave 0.1 to 3.3 times. That leaves out the cases that we call unresolved and ten whose guests lay in another place, and no larger amount was compared. The functionals share these errors, so their spread is no bound on them. This method narrowly passed its lab check on crystals. r²SCAN (or PBEsol, for three with moments) was off by a factor of 1.32 on average, where our limit for passing is 1.35, against the measured residual resistivities of 21 crystals with 2 to 26% of vacancies or solutes. It gave 0.6 to 1.3 times the measured value, but 3.5 times for one nitride whose perfect crystal is unstable. It put in the right order all ten pairs that differ only in amount, and whose measured values differ by over 20%. None had interstitials or exchanged atoms, and none was of NiAl, TiN, Ru, Mo, Rh or Ir."], "members": [{"member": "Cu (fcc), with 12.0 for each 100 of all its sites", "r²SCAN": 114.0, "PBEsol": 114.0, "LDA": 115.0}, {"member": "Al (fcc), with 12.0 for each 100 of all its sites", "r²SCAN": 67.8, "PBEsol": 67.4, "LDA": 67.6}, {"member": "Ir (fcc), with 12.0 for each 100 of all its sites", "note": "Spin–orbit coupling, which these values lack, raised the resistivity of a lone defect of their sort by 22% in our other runs.", "r²SCAN": 39.6, "PBEsol": 38.5, "LDA": 38.0}, {"member": "Mo (bcc), with 12.0 for each 100 of all its sites", "note": "In r²SCAN a higher range of η moves the value by over 20%.", "r²SCAN": 9.8, "PBEsol": 9.1, "LDA": 8.7}, {"member": "Rh (fcc), with 12.0 for each 100 of all its sites", "r²SCAN": 35.7, "PBEsol": 34.9, "LDA": 34.6}, {"member": "Ru (hcp), with 12.0 for each 100 of all its sites", "r²SCAN": 45.9, "PBEsol": 45.1, "LDA": 45.1}, {"member": "Ta (bcc), with 12.0 for each 100 of all its sites", "note": "Spin–orbit coupling, which these values lack, raised the resistivity of a lone defect of their sort by 35% in our other runs.", "r²SCAN": 8.2, "PBEsol": 7.5, "LDA": 7.0}, {"member": "W (bcc), with 12.0 for each 100 of all its sites", "note": "In r²SCAN, PBEsol and LDA a higher range of η moves the value by over 20%. Spin–orbit coupling, which these values lack, raised the resistivity of a lone defect of their sort by 56% in our other runs.", "r²SCAN": 14.3, "PBEsol": 12.5, "LDA": 10.9}], "agreement": {"margin": 2.0, "all methods": {"on_each_member's_sign": {"agree": 8, "disagree": 0}, "on_each_pair's_order": {"agree": 27, "disagree": 0, "too_close_to_tell": 1}}, "PBEsol against r²SCAN": {"on_each_member's_sign": {"agree": 8, "disagree": 0}, "on_each_pair's_order": {"agree": 27, "disagree": 0, "too_close_to_tell": 1}, "mean_difference": -0.787, "mean_absolute_difference_as_percent_of_the_mean_size": 1.9, "mean_absolute_difference_in_changes_between_members_as_percent_of_their_mean_size": 1.5}, "LDA against r²SCAN": {"on_each_member's_sign": {"agree": 8, "disagree": 0}, "on_each_pair's_order": {"agree": 27, "disagree": 0, "too_close_to_tell": 1}, "mean_difference": -1.05, "mean_absolute_difference_as_percent_of_the_mean_size": 3.1, "mean_absolute_difference_in_changes_between_members_as_percent_of_their_mean_size": 3.5}}}]}